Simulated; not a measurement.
{"formula": "Sc3Mg2", "space_group": "P4/mmm", "property": "altermagnetism and spin splitting", "method": {"name": "r²SCAN", "program": "dft", "known_error": "Its classing of a given order agreed with a second analysis for all 137 antiferromagnets in our tests, so it is as sure as the calculated order and structure."}, "notes": ["The remaining notes are on the crystal's structure and ground state.", "r²SCAN can give a metal moments that are too large, or that the real one lacks, and can choose the wrong order."], "caution": "The crystal's structure or ground state is in some doubt; see the notes after the results.", "structure": {"cell": {"a": 3.55, "c": 18.798}, "sites": [["Sc", "1a", 0, 0, 0], ["Sc", "1d", 0.5, 0.5, 0.5], ["Sc", "2g", 0, 0, 0.1955], ["Sc", "2g", 0, 0, 0.3938], ["Mg", "2h", 0.5, 0.5, 0.0978], ["Mg", "2h", 0.5, 0.5, 0.2944]], "relaxed_in": "r²SCAN", "starting_structure": "a calculated one from the Alexandria database"}, "values": {"is_altermagnet": false, "largest_spin_moment_within_a_sphere_μB": 0.43}, "ground_state": {"method": "r²SCAN", "program": "dft", "energy_above_hull_meV_per_atom": 12, "magnetic_order": "antiferromagnetic"}, "notes_on_the_results": {"notes": ["In the calculated order, spins are parallel out to 3.55 Å, and opposed in all of the Sc4–Sc4 pairs at 3.99 Å and in none at 5.02 Å. That leaves out the Sc atoms with smaller moments. An element's sites are numbered as they come in the structure. The real crystal's pattern can be another.", "It isn't an altermagnet, since an inversion takes one spin's atoms to the other's, which makes the two spins' bands the same at every k-point. None of the orders that were searched is one.", "The remaining notes are on the crystal's structure and ground state.", "Against the structure on which the magnetic orders were first compared, the lowest one's relaxation strains the crystal by up to 2.5% and shifts atoms by up to 0.07 Å."]}}